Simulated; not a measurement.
{"formula": "CsRbAgF4", "space_group": "Cmcm", "property": "band gap", "method": {"name": "HSE06, without phonons or spin–orbit coupling", "program": "dft", "known_error": "We have no test on such magnets, and in our tests on 44 magnetic insulators of 3d metals HSE06 missed the measured gap by 0.7 eV on average."}, "notes": ["Coordinates of k are in the reciprocal axes of the conventional cell.", "The remaining notes are on the crystal's structure and ground state.", "Without a U, r²SCAN can turn an insulating oxide or halide with moments into a metal.", "r²SCAN can give a metal moments that are too large, or that the real one lacks, and can choose the wrong order."], "caution": "The crystal's structure or ground state is in some doubt; see the notes after the results.", "structure": {"cell": {"a": 6.307, "b": 14.043, "c": 6.315}, "sites": [["Cs", "4c", 0, 0.1029, 0.25], ["Rb", "4c", 0, 0.3872, 0.25], ["Ag", "4c", 0, 0.7458, 0.25], ["F", "4c", 0, 0.5922, 0.25], ["F", "4c", 0, 0.8976, 0.25], ["F", "8d", 0.25, 0.25, 0]], "relaxed_in": "r²SCAN", "starting_structure": "a calculated one from the Alexandria database"}, "values": {"band_gap_eV": 0.24, "gap_type": "direct", "valence_top_at": "zone-boundary point k = (0, 1, 0)", "conduction_bottom_at": "zone-boundary point k = (0, 1, 0)", "least_direct_gap_eV": 0.24, "sizes_of_the_largest_moments_within_atomic_spheres_μB": {"Ag": 0.62, "F": 0.13}}, "ground_state": {"method": "r²SCAN", "program": "dft", "energy_above_hull_meV_per_atom": 13, "band_gap_eV": 0.0, "magnetic_order": "ferromagnetic", "kind_of_order_is_decided_in_this_method": false}, "notes_on_the_results": {"notes": ["Both edges belong to the minority spin.", "The remaining notes are on the crystal's structure and ground state.", "The magnetic order is undecided, since the lowest states are too close to rank with confidence."]}, "run_times": {"this_property": ["HSE06 single point with band energies, 2 runs (14 atoms, 75 k-points, spin-polarised): 1.9 min (bands at 11 k-points) and 1.9 min (bands at 5 k-points) on 16 vCPUs (Intel Xeon).", "HSE06 single point with band energies (14 atoms, 75 k-points, bands at 11 k-points, spin-polarised): 85 s on 32 vCPUs (Intel Xeon).", "PBEsol+U single point, 2 runs (14 atoms, 15 k-points, spin-polarised): 14 s each on 4 vCPUs (Intel Xeon).", "PBEsol+U search for the lowest filling of the orbitals (14 atoms, 15 k-points, spin-polarised, light settings): 1.7 min on 4 vCPUs (Intel Xeon).", "Together these used 1.9 vCPU-hours."]}}